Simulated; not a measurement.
{"material": "amorphous SiO₂/largely crystalline HfO₂ with an oxide layer of 75% Li and 25% Pr", "family": "dipole layers between amorphous silica and largely crystalline hafnia", "design": {"dopant": "Pr", "codopant": "Li", "share": 75}, "added_cations_1e14_per_cm2": {"Li": 5.44, "Pr": 1.81}, "method": "Learned potentials made this structure. NEP89 quenched the two films, and PET-MAD relaxed them, and then, with every mass set to 25 u, melted the middle of the stack at 5000 K, held it at 3200 K for 4.5 ps, cooled it to 1400 K in 9 ps and then to 100 K, and relaxed it. r²SCAN in our DFT code at 500 eV (PAW, Γ point, dipole correction) then relaxed it for up to 12 steps, towards 0.12 eV/Å. Atoms tagged 0 stayed where the potentials put them, and those tagged 2 moved as one body. The undoped stacks' and crystalline oxides' values were calculated beforehand in our DFT code, with the same PAW files. A threshold shift is the vacuum step of a blank, which is the same stack with a layer of HfO₂, less this stack's. The learned potential is poor for open 4f shells, so it melted La in place of Pr, and only the DFT relaxation tells the two apart. There Pr is trivalent, with its 4f electrons held in the core, so their levels are left out of the gap.", "check_against_measurements": "This method missed its check: for six elements, differences between mean shifts were 0.32 V off, where 0.25 was allowed and predicting no change gives 0.44. That supports a large change's direction, and not its size. The other quantities are unchecked. No measured shift was compared for Li. No measured shift was compared for Pr.", "limits": "There is no silicon channel, gate metal or fixed charge, and the layer was put at the interface by hand. The potentials have no explicit long-range electrostatics. PET-MAD's energies favour large dipoles more than r²SCAN's do, so it probably exaggerates differences between layers. The slab's free faces can set its gap. The melt's height is fixed by an assumed volume for each oxide, which the added thickness mostly repeats.", "note": "This is one small glass. Its step scatters from glass to glass by 0.6 to 1.2 V, depending on the layer, so only the mean of many is a prediction. A state's shares are as our DFT code divides it among the atoms, and another division would give other shares.", "caution": "Some of these results are doubtful; see the notes after them.", "zero_of_the_shifts": "The blank only adds HfO₂ to HfO₂, which should shift nothing, yet its vacuum step lies 0.26 ± 0.05 V from that of the stack with no layer, for an unknown cause. So the zero of these shifts is unsure by about that much, and those from the blank were mostly more negative than the measured ones.", "threshold_shift_of_all_cells_V": {"mean": -0.906, "standard_error": 0.068, "cells": 128, "mean_from_the_stack_with_no_layer": -0.641}, "r2SCAN": {"vacuum_step_hafnia_less_silica_eV": -0.336, "slab_gap_eV": 3.519, "highest_filled_state_shares": {"Si": 0.0, "O": 0.92, "Hf": 0.03, "Pr": 0.01, "Li": 0.04}, "lowest_empty_state_shares": {"Si": 0.0, "O": 0.39, "Hf": 0.61, "Pr": 0.0, "Li": 0.0}, "threshold_shift_V": -0.626, "largest_force_left_eV_per_angstrom": 0.092, "dopants": {"Li": {"effective_coordination_number": 2.87, "oxygen_bond_angstrom": 1.929, "share_of_its_oxygens_on_Si": 0.82, "share_of_its_oxygens_on_Hf": 0.29}, "Pr": {"effective_coordination_number": 5.27, "oxygen_bond_angstrom": 2.38, "share_of_its_oxygens_on_Si": 0.3, "share_of_its_oxygens_on_Hf": 0.8}}, "Si_O_Si_bridges": 42, "oxygens_on_one_Si": 12, "O_O_bonds": 0}, "structure_from_the_learned_potentials": {"cell_angstrom": [10.5, 10.5, 28.0], "elements": "Si O Si O O Si Si O Si O O O O Si O Si O O O O Si O Si O O Si Si Si O O O O Si O O Si O O O Si O O O Si O Si O O O O O O O Si Si O O O O O O O Si Si Si O Si O O Si O O Hf Hf Hf Hf Hf O O O Hf Hf O Hf Hf O O O O O O Hf O O O O O O Hf Hf O Hf O O O O O O Hf O O O Hf O Hf O Hf Hf O O O O O Hf O Hf O O O O O Hf Hf O Hf Hf O O O O O O O O Pr Li O Li Li O O Pr O O Li O Li Li", "tags": "11110010100100000000010111100001010100101010001010110011000111111111001122212222211122112112121211111212111212122212112122121212122112212111212211111111111111", "positions_angstrom": [[7.209, 4.796, 9.15], [5.0, 2.479, 12.015], [1.016, 2.185, 12.44], [10.352, 1.051, 12.099], [0.617, 8.298, 5.796], [5.634, 7.336, 8.477], [5.518, 4.041, 11.726], [6.863, 6.361, 8.926], [9.541, 10.441, 11.31], [8.092, 10.269, 7.872], [0.619, 5.64, 5.932], [5.054, 8.184, 9.762], [3.835, 1.949, 5.306], [0.667, 4.243, 6.762], [4.625, 6.351, 7.651], [8.202, 0.136, 6.278], [4.425, 3.103, 7.547], [7.179, 9.641, 5.466], [0.771, 4.534, 8.36], [8.822, 2.155, 8.507], [4.677, 1.736, 8.386], [6.174, 4.077, 10.192], [8.435, 2.931, 7.14], [2.59, 9.381, 9.707], [6.498, 4.467, 12.918], [3.074, 6.136, 11.575], [3.93, 1.418, 11.338], [1.352, 7.004, 6.392], [7.817, 1.752, 6.155], [5.42, 7.312, 5.304], [9.778, 3.491, 6.44], [0.03, 9.655, 10.286], [3.579, 0.453, 5.949], [9.052, 9.815, 15.038], [2.006, 3.444, 6.329], [3.842, 8.923, 10.616], [9.753, 10.49, 5.798], [1.272, 7.04, 8.025], [3.444, 7.736, 11.658], [5.799, 8.831, 5.871], [4.375, 10.301, 11.376], [2.869, 7.014, 5.844], [2.559, 1.465, 12.233], [7.788, 0.97, 8.921], [6.238, 1.427, 8.71], [0.658, 9.84, 6.294], [8.654, 4.943, 9.826], [2.009, 0.063, 5.739], [0.152, 6.317, 10.365], [0.725, 9.852, 7.903], [8.209, 0.437, 10.4], [6.782, 10.027, 13.682], [3.978, 0.544, 7.527], [3.627, 3.347, 6.152], [1.467, 5.972, 14.325], [1.326, 1.35, 9.506], [5.976, 8.555, 7.464], [4.214, 4.76, 5.553], [7.401, 4.099, 7.663], [2.401, 9.977, 15.261], [8.454, 7.713, 10.242], [3.929, 1.872, 9.796], [9.03, 6.312, 10.701], [1.191, 5.918, 9.214], [8.174, 9.233, 13.811], [4.304, 5.119, 11.762], [1.27, 10.312, 9.375], [8.802, 5.87, 12.223], [4.566, 9.791, 5.388], [4.319, 6.324, 6.048], [0.807, 3.454, 11.527], [2.567, 5.808, 10.045], [6.935, 4.405, 21.164], [9.523, 2.652, 22.262], [4.272, 9.654, 22.255], [10.492, 3.648, 15.408], [9.525, 9.652, 22.26], [8.376, 0.906, 22.688], [5.526, 6.153, 20.679], [2.804, 6.154, 20.875], [1.689, 4.405, 21.166], [2.441, 5.251, 17.316], [1.724, 4.298, 19.066], [0.514, 2.725, 18.485], [9.522, 6.151, 22.262], [5.566, 4.408, 22.639], [9.53, 2.583, 16.907], [9.421, 4.076, 19.062], [0.316, 7.907, 22.628], [1.698, 2.536, 16.824], [6.498, 2.687, 17.075], [1.689, 7.905, 21.158], [0.872, 9.698, 17.098], [8.374, 4.405, 22.69], [8.107, 6.135, 17.792], [0.315, 4.4, 22.636], [8.569, 3.83, 14.769], [3.682, 9.458, 17.547], [2.361, 8.272, 16.602], [2.854, 0.83, 16.705], [4.151, 1.183, 18.311], [6.938, 7.9, 21.16], [1.583, 7.431, 14.951], [2.802, 2.657, 20.878], [6.545, 10.119, 16.798], [10.436, 5.425, 14.235], [1.995, 5.902, 12.758], [0.277, 2.647, 20.68], [5.168, 2.821, 18.597], [8.056, 6.151, 20.868], [4.247, 1.369, 15.414], [5.523, 2.663, 20.679], [6.939, 0.905, 21.16], [2.802, 9.656, 20.867], [10.335, 9.986, 18.706], [5.565, 0.906, 22.627], [5.925, 5.939, 17.657], [5.437, 9.903, 18.396], [8.376, 7.898, 22.688], [6.124, 7.902, 18.409], [8.051, 2.657, 20.874], [3.125, 7.909, 22.685], [6.669, 1.102, 19.114], [4.272, 2.656, 22.265], [3.785, 6.744, 16.938], [1.686, 0.905, 21.161], [6.563, 5.996, 15.801], [3.125, 0.903, 22.686], [1.413, 6.987, 18.023], [0.274, 9.656, 20.675], [5.566, 7.905, 22.631], [7.83, 5.484, 14.022], [8.089, 2.688, 18.357], [3.125, 4.408, 22.695], [4.274, 6.155, 22.264], [9.926, 6.02, 18.537], [5.525, 9.651, 20.672], [1.425, 0.924, 19.06], [7.968, 7.637, 14.17], [4.31, 4.458, 17.88], [0.281, 6.15, 20.681], [0.832, 2.423, 14.03], [0.316, 0.9, 22.634], [8.048, 9.652, 20.878], [7.945, 8.21, 16.601], [9.403, 8.701, 9.022], [8.898, 9.375, 12.332], [0.412, 10.03, 15.186], [0.134, 4.991, 12.291], [9.311, 1.134, 18.864], [2.172, 4.858, 15.293], [6.477, 1.321, 15.146], [9.461, 8.193, 18.534], [6.705, 4.266, 19.047], [7.325, 8.763, 11.211], [0.266, 4.968, 17.017], [3.265, 0.43, 13.979], [0.574, 2.954, 9.757]]}, "structure_after_r2SCAN": {"cell_angstrom": [10.5, 10.5, 28.0], "elements": "Si O Si O O Si Si O Si O O O O Si O Si O O O O Si O Si O O Si Si Si O O O O Si O O Si O O O Si O O O Si O Si O O O O O O O Si Si O O O O O O O Si Si Si O Si O O Si O O Hf Hf Hf Hf Hf O O O Hf Hf O Hf Hf O O O O O O Hf O O O O O O Hf Hf O Hf O O O O O O Hf O O O Hf O Hf O Hf Hf O O O O O Hf O Hf O O O O O Hf Hf O Hf Hf O O O O O O O O Pr Li O Li Li O O Pr O O Li O Li Li", "tags": "11110010100100000000010111100001010100101010001010110011000111111111001122212222211122112112121211111212111212122212112122121212122112212111212211111111111111", "positions_angstrom": [[7.279, 4.814, 9.141], [5.042, 2.518, 12.005], [1.11, 2.26, 12.353], [10.366, 1.232, 11.964], [0.617, 8.298, 5.796], [5.634, 7.336, 8.477], [5.622, 4.057, 11.709], [6.863, 6.361, 8.926], [9.636, 10.518, 11.265], [8.092, 10.269, 7.872], [0.619, 5.64, 5.932], [5.085, 8.212, 9.736], [3.835, 1.949, 5.306], [0.667, 4.243, 6.762], [4.625, 6.351, 7.651], [8.202, 0.136, 6.278], [4.425, 3.103, 7.547], [7.179, 9.641, 5.466], [0.771, 4.534, 8.36], [8.822, 2.155, 8.507], [4.677, 1.736, 8.386], [6.343, 4.027, 10.215], [8.435, 2.931, 7.14], [2.676, 9.489, 9.658], [6.556, 4.44, 12.946], [3.214, 6.174, 11.464], [4.001, 1.443, 11.316], [1.352, 7.004, 6.392], [7.817, 1.752, 6.155], [5.42, 7.312, 5.304], [9.778, 3.491, 6.44], [0.152, 9.766, 10.258], [3.579, 0.453, 5.949], [9.407, 9.71, 14.987], [2.006, 3.444, 6.329], [3.902, 8.986, 10.58], [9.753, 10.49, 5.798], [1.272, 7.04, 8.025], [3.479, 7.788, 11.584], [5.799, 8.831, 5.871], [4.482, 10.344, 11.333], [2.869, 7.014, 5.844], [2.603, 1.452, 12.15], [7.788, 0.97, 8.921], [6.238, 1.427, 8.71], [0.658, 9.84, 6.294], [8.752, 5.013, 9.729], [2.009, 0.063, 5.739], [0.249, 6.324, 10.387], [0.725, 9.852, 7.903], [8.241, 0.415, 10.394], [7.131, 10.166, 13.574], [3.978, 0.544, 7.527], [3.627, 3.347, 6.152], [1.731, 6.004, 14.232], [1.4, 1.446, 9.314], [5.976, 8.555, 7.464], [4.214, 4.76, 5.553], [7.401, 4.099, 7.663], [2.796, 9.95, 15.19], [8.56, 7.756, 10.178], [3.951, 1.917, 9.791], [9.111, 6.35, 10.658], [1.243, 5.907, 9.205], [8.449, 9.266, 13.765], [4.503, 5.225, 11.6], [1.352, 10.405, 9.31], [8.857, 5.881, 12.163], [4.566, 9.791, 5.388], [4.319, 6.324, 6.048], [0.978, 3.542, 11.448], [2.664, 5.824, 9.954], [7.285, 4.451, 21.001], [9.872, 2.698, 22.1], [4.622, 9.7, 22.093], [10.685, 3.712, 15.293], [9.875, 9.697, 22.097], [8.726, 0.951, 22.525], [5.876, 6.198, 20.517], [3.154, 6.2, 20.712], [2.038, 4.451, 21.004], [2.764, 5.263, 17.178], [2.048, 4.337, 18.921], [0.812, 2.79, 18.341], [9.872, 6.196, 22.099], [5.916, 4.453, 22.476], [9.779, 2.654, 16.777], [9.729, 4.136, 18.943], [0.666, 7.953, 22.466], [1.962, 2.567, 16.69], [6.8, 2.731, 16.938], [2.039, 7.951, 20.996], [1.275, 9.78, 16.989], [8.724, 4.451, 22.528], [8.416, 6.158, 17.653], [0.665, 4.446, 22.474], [8.76, 3.924, 14.666], [3.977, 9.446, 17.541], [2.745, 8.273, 16.476], [3.044, 0.802, 16.744], [4.472, 1.205, 18.216], [7.288, 7.946, 20.998], [1.874, 7.473, 14.825], [3.152, 2.703, 20.716], [6.783, 10.139, 16.64], [10.698, 5.478, 14.151], [2.185, 5.879, 12.652], [0.627, 2.693, 20.518], [5.475, 2.847, 18.455], [8.406, 6.196, 20.706], [4.386, 1.48, 15.388], [5.873, 2.709, 20.517], [7.289, 0.95, 20.998], [3.151, 9.701, 20.705], [10.657, 10.036, 18.554], [5.915, 0.952, 22.465], [6.21, 5.976, 17.611], [5.748, 9.941, 18.284], [8.726, 7.943, 22.525], [6.463, 7.945, 18.346], [8.401, 2.702, 20.711], [3.475, 7.954, 22.523], [7.01, 1.145, 18.953], [4.622, 2.702, 22.102], [4.138, 6.758, 16.824], [2.036, 0.95, 20.998], [6.783, 6.054, 15.726], [3.475, 0.949, 22.524], [1.738, 7.013, 17.862], [0.624, 9.702, 20.512], [5.916, 7.951, 22.469], [7.903, 5.526, 13.977], [8.392, 2.735, 18.227], [3.475, 4.454, 22.533], [4.624, 6.201, 22.102], [10.235, 6.061, 18.396], [5.874, 9.696, 20.51], [1.787, 0.976, 18.879], [8.108, 7.686, 14.082], [4.611, 4.496, 17.793], [0.631, 6.196, 20.519], [0.984, 2.441, 13.944], [0.666, 0.946, 22.472], [8.398, 9.698, 20.716], [8.172, 8.218, 16.501], [9.611, 8.717, 9.006], [9.177, 9.373, 12.287], [0.784, 9.812, 15.061], [0.284, 5.095, 12.222], [9.668, 1.198, 18.731], [2.494, 4.909, 15.164], [6.567, 1.399, 15.031], [9.78, 8.264, 18.33], [7.012, 4.306, 18.896], [7.506, 8.872, 11.224], [0.582, 4.971, 16.902], [3.336, 0.698, 13.995], [0.643, 3.001, 9.717]]}, "notes_on_the_results": {"known_limit": "Where our DFT code holds a lanthanide's 4f shell in the core, it uses pslibrary's PAW files with an added f projector. That projector was set by agreement with VASP, so a repeat in VASP isn't wholly independent. "}, "run_times": ["melt and quench of 2 cells with the learned potential PET-MAD, 64 runs (158 atoms): 2,025 to 6,160 s each on 4 vCPUs (AMD EPYC, Intel Xeon).", "r²SCAN relaxation in our DFT code, 128 runs (158 atoms): 114 to 981 s each on 16 vCPUs (AMD EPYC, Intel Xeon).", "HSE06 single point in our DFT code, 4 runs (158 atoms): 711 to 928 s each on 16 vCPUs (Intel Xeon)."]}